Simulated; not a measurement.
{"formula": "PdSbTe3", "space_group": "C2/m", "property": "one free layer's structure and bands, and the energy to peel it off the crystal", "method": {"name": "r²SCAN+rVV10, with HSE06 for the gap that is marked so", "program": "dft", "known_error": "In our tests its exfoliation energies lay within the wide scatter of measurements for three crystals and 35% under the one measurement for a fourth, the gaps of 11 monolayers were on average a fifth narrower than tunnelling spectra give on a substrate (which itself narrows them), and the ionisation energies of three dichalcogenides were within 0.15 eV of the usual values on a substrate, so that with the narrow gaps their affinities came out 0.4 to 0.6 eV too large, while wide-gap BN's ionisation energy was 1.5 eV too small. Those tests were all without HSE06."}, "notes": ["Here k is in the reciprocal vectors of the layer's cell.", "The layer's other figures leave out spin–orbit coupling.", "The layer was relaxed with about 14 Å of vacuum between its images, keeping its symmetry, and wasn't tested for distortions or unstable vibrations. Its cell is converged to about 0.3% by its stress, with any steps made between relaxations in fixed cells.", "The space group and the ground state are the bulk crystal's, as are the sizes of the errors in the later notes, though their warnings about the method hold for the layer too."], "caution": "Some of these results are doubtful; see the notes after them.", "structure": {"free_layer": {"layer_group_in_its_standard_setting": "c2/m11", "cell": {"a": 3.987, "b": 12.647, "gamma": 99.07}, "columns": ["element", "x", "y", "height_Å"], "atoms": [["Pd", 0.6915, 0.383, -0.828], ["Pd", 0.3085, 0.6169, 0.828], ["Sb", 0.9495, 0.899, -0.654], ["Sb", 0.0505, 0.101, 0.654], ["Te", 0.1831, 0.3663, -2.633], ["Te", 0.5869, 0.1738, -1.203], ["Te", 0.7979, 0.5958, -0.944], ["Te", 0.2021, 0.4042, 0.944], ["Te", 0.4131, 0.8262, 1.203], ["Te", 0.8168, 0.6337, 2.633]], "relaxed_in": "r²SCAN+rVV10"}, "bulk_crystal": {"cell": {"a": 12.134, "b": 4.062, "c": 11.59, "beta": 101.67}, "sites": [["Pd", "4i", 0.2119, 0, 0.1427], ["Sb", "4i", 0.0236, 0, 0.6363], ["Te", "4i", 0.1556, 0, 0.9026], ["Te", "4i", 0.3101, 0, 0.3764], ["Te", "4i", 0.4285, 0, 0.8285]], "relaxed_in": "r²SCAN+rVV10", "starting_structure": "a calculated one from the Alexandria database"}}, "values": {"exfoliation_energy_meV_per_Å2": null, "exfoliation_energy_without_relaxing_the_layer_meV_per_Å2": 49.8, "layer_band_gap_eV": null, "layer_spacing_in_the_crystal_Å": 5.76, "shortest_contact_between_layers_Å": 3.38}, "ground_state": {"method": "r²SCAN+rVV10", "program": "dft", "energy_above_hull_meV_per_atom": 94, "magnetic_order": "none"}, "notes_on_the_results": {"notes": ["As the free layer relaxes it breaks or forms bonds (Sb–Te goes from 3.18 to 3.80 Å), so it's no longer the crystal's layer. So the relaxed layer's figures are unreliable, and none is given as a value. Its structure is given as its runs left it.", "The layer changes its shape when it's freed, with atoms moving by up to 0.7 Å.", "Where the edges lie is less sure than the gap, since other valleys may come close.", "In HSE06, by the DFT code, at the same positions and without spin–orbit coupling, the layer's gap is 0.47 eV, indirect by 0.20 eV. The crystal's gap in HSE06 is zero.", "In the DFT code's r²SCAN+rVV10, the layer's gap is 0.16 eV with spin–orbit coupling and 0.26 eV without. The gaps alone don't show whether it has inverted the bands.", "The shortest contact between the crystal's layers is Sb–Te, which may be partly a chemical bond, unlike those in the van der Waals crystals of our tests."]}, "run_times": {"this_property": ["r²SCAN+rVV10 single point, 6 runs (10 atoms): from 41 s (70 k-points, spin-polarised, cell with vacuum) to 81 s (840 k-points) on 16 vCPUs (Intel Xeon), summing to 5.8 min.", "r²SCAN+rVV10 single point, 2 runs (10 atoms): 42 s (20 k-points) and 54 s (24 k-points, cell with vacuum) on 4 vCPUs (Intel Xeon).", "r²SCAN+rVV10 relaxation in a fixed cell, 6 runs (10 atoms, 70 k-points, cell with vacuum): from 42 s (5 steps) to 84 s (6 steps) on 16 vCPUs (Intel Xeon), summing to 6.2 min.", "r²SCAN+rVV10 single point with band energies, 4 runs (10 atoms, 24 k-points, cell with vacuum): from 30 s to 45 s (both of those: bands at 18 k-points) on 16 vCPUs (Intel Xeon), summing to 2.5 min.", "HSE06 single point with band energies, 2 runs (10 atoms, 12 k-points, cell with vacuum): 43 s (bands at 7 k-points) and 62 s (bands at 4 k-points) on 32 vCPUs (Intel Xeon).", "HSE06 single point with band energies (10 atoms, 80 k-points, bands at 11 k-points): 61 s on 16 vCPUs (Intel Xeon).", "HSE06 single point (10 atoms, 12 k-points, cell with vacuum): 44 s on 32 vCPUs (Intel Xeon).", "HSE06 single point (10 atoms, 80 k-points): 38 s on 16 vCPUs (Intel Xeon).", "r²SCAN+rVV10+SOC single point with band energies, 2 runs (10 atoms, 20 k-points): 75 s (with a search for the band edges over many further k-points) and 84 s (bands at 11 k-points) on 16 vCPUs (Intel Xeon).", "Together these used 6.4 vCPU-hours."]}}